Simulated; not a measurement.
{"formula": "Ba2SrTeO6", "space_group": "R-3", "property": "point defect", "of": {"defect": "V on Te's site"}, "method": {"name": "DD-RSH-CAM supercell at one k-point, with the atoms held where r²SCAN left them after a search in PBEsol, and corrected for its size", "program": "Our DFT code for the hybrid's energies, with VASP 6.6.1 for the search and the defect's orbitals, our DFT code for the band gap and the permittivities, and pydefect 0.10.1 for the correction", "known_error": "Only four levels of V to Ni in semiconductors were checked, which were 0.5 eV from measured ones on average and up to 1.2. Those checks against measurement, and any on this hybrid's levels in the notes, took its energies from VASP, and weren't repeated with our DFT code's, which are used here."}, "notes": ["Charges from +3 to −2 were calculated, in a supercell of 60 atoms whose images lie 10.4 Å apart. There, at one mean-value k-point, away from Γ, VASP relaxed 25 defect structures with PBEsol, and then, with r²SCAN, the best at each charge that the defect held. A relaxation stops, often at its first step in the second functional, once it is predicted to gain under 4 meV more in the first or 8 meV in the second, and that gain is counted. One that runs out of steps may have up to 50 meV left. The size correction (after Kumagai and Oba) uses a static permittivity of 15.0 to 19.5 by axis.", "Where V has a partly filled d or f shell, its levels are less sure, since its structures and spins come from semilocal functionals, and a hybrid too can misplace such a shell.", "This V has no valence electron left to give once the defect's charge is −1, so at +1 the further holes are on the host's atoms. Only the nearest neighbours are listed, so longer bonds may be left out.", "In our tests on nine oxides of Zn, Cd or main-group metals, DD-RSH-CAM's gap was always wider than the measured one, by 0.7 eV on average. So this gap may be too wide, and levels may lie nearer one edge or both than is given.", "The remaining notes are on the crystal's structure and ground state.", "The gap in r²SCAN is typically 20 to 30% too narrow, by our tests."], "caution": "Some of these results are doubtful; see the notes after them.", "structure": {"cell": {"a": 6.113, "c": 14.745}, "sites": [["Ba", "6c", 0, 0, 0.2516], ["Sr", "3a", 0, 0, 0], ["Te", "3b", 0, 0, 0.5], ["O", "18f", 0.0399, 0.4721, 0.2422]], "relaxed_in": "r²SCAN", "starting_structure": "a calculated one from the Materials Project"}, "values": {"host_band_gap_eV": 7.0, "stable_charges": [1, -1, -2], "further_charges_may_be_stable": true, "transition_levels": [{"charges": "+1/-1", "above_valence_band_eV": 3.04, "below_conduction_band_eV": 3.95}, {"charges": "-1/-2", "above_valence_band_eV": 3.76, "below_conduction_band_eV": 3.23}]}, "ground_state": {"method": "r²SCAN", "program": "our DFT code", "energy_above_hull_meV_per_atom": 0, "magnetic_order": "none"}, "notes_on_the_results": {"notes": ["VASP then ran DD-RSH-CAM on six of the defect's structures and on the perfect cell, with the atoms held. Those are the states that were stable in r²SCAN or might become so, with any other spin that lay lowest in PBEsol but that neither of the two could hold, and the hybrid hasn't tested any other charge. The valence-band top is the perfect cell's highest level, moved by r²SCAN's step from its k-point to the true top, and the gap of 7.0 eV is DD-RSH-CAM's by our DFT code. These values leave out spin–orbit coupling, which hardly changes the ground state's gap. DD-RSH-CAM's share of exact exchange falls from 100% at short range to 28% at long range, which is the inverse of the crystal's electronic permittivity, and is half way between at 0.3 Å. Our DFT code then ran each of VASP's DD-RSH-CAM supercells again, with its own PAW files, starting from VASP's spins, and sought no other spin. The hybrid's energies and forces, the potentials for its size corrections and the perfect cell's levels are all our DFT code's. VASP's runs give only the shapes and heights of the defect's orbitals, which decide whether a state counts, and the atoms' shares of the spin.", "A charge of +2 isn't counted, since in r²SCAN the last carrier at +2 lies on the host, and is repelled by the defect.", "As the Fermi level rises through the gap, the defect's charge seems to go from +2 to +1, then −1, then −2. (+2/+1) isn't settled, and came out 1.70 eV above the valence-band top and 5.30 eV below the conduction-band bottom. (+1/−1) lies 3.04 eV above the valence-band top and 3.95 eV below the conduction-band bottom. It takes more than one electron at once (negative U), and there the charge 0 lies 0.23 eV higher. (−1/−2) lies 3.76 eV above the valence-band top and 3.23 eV below the conduction-band bottom.", "Counting from the valence-band top, the study from r²SCAN's energies, in HSE06's gap of 5.3 eV, has (+2/+1) at 0.66 eV; (+1/−1) at 1.73 eV; (−1/−2) at 4.06 eV. That puts (+2/+1) 4.62 eV, (+1/−1) 3.55 eV and (−1/−2) 1.22 eV below HSE06's conduction-band bottom. Not all of that study's levels are settled. That study's figures are by VASP.", "At a charge of −1, it has 6 O at 1.91 Å, where Te had 6 O at 1.93 Å. At a charge of −2, with one unpaired electron and 95% of the atoms' spin on one V, it has 6 O at 1.95 to 1.98 Å, where Te had 6 O at 1.93 Å. At a charge of +1, it has 5 O at 1.75 to 2.11 Å, where Te had 6 O at 1.93 Å (of which 1 O is now 2.14 Å away), and lies 0.3 Å off the site, and 2 O atoms have moved 0.6 to 0.8 Å off their sites, and two O have formed a bond of 1.48 Å. At a charge of +2, with one unpaired electron and 80% of the atoms' spin on two O, it has 4 O at 1.72 to 1.85 Å, where Te had 6 O at 1.93 Å (of which 2 O are now 2.15 Å away), and lies 0.3 Å off the site, and 2 O atoms have moved 0.7 to 0.9 Å off their sites, and two O have formed a bond of 1.39 Å.", "At a charge of +2, DD-RSH-CAM leaves a force of 3.5 eV/Å, net of any in the perfect cell, on an atom, so that state might gain up to some tenths of an eV by relaxing."]}, "run_times": {"this_property": ["Our DFT code, r²SCAN DFPT permittivity and Born charges with their ground state (10 atoms, 4×4×4 k-mesh, further k-points of its own for the field's response): 9 s on 16 vCPUs (AMD EPYC).", "Our DFT code, RPA@r²SCAN dielectric matrix at one q-point with its ground state (10 atoms, 4 k-points, 664 empty bands, 150 eV screening cutoff): 9 s on 16 vCPUs (AMD EPYC).", "Our DFT code, DD-RSH-CAM single point (10 atoms, 3×3×3 k-mesh): 19 s on 16 vCPUs (AMD EPYC).", "Our DFT code, DD-RSH-CAM's screened stand-in single point with band energies (10 atoms, 3×3×3 k-mesh, bands at 4 k-points): 34 s on 16 vCPUs (AMD EPYC).", "Our DFT code, r²SCAN single point (10 atoms, 4×4×4 k-mesh): 6 s on 4 vCPUs (AMD EPYC).", "Our DFT code, HSE06 single point with band energies (10 atoms, 3×3×3 k-mesh, bands at 4 k-points): 30 s on 16 vCPUs (AMD EPYC).", "Our DFT code, r²SCAN single point with band energies (10 atoms, 5×5×5 k-mesh, bands at 4 k-points): 7 s on 4 vCPUs (AMD EPYC).", "Our DFT code, r²SCAN DFPT Γ-point phonons, permittivity and Born charges with their ground state (10 atoms, 4×4×4 k-mesh, further k-points of its own for the field's response): 24 s on 16 vCPUs (AMD EPYC).", "pydefect, finite-size charge corrections, 37 runs: 2 to 3 s each on 4 vCPUs, summing to 95 s.", "Our DFT code, DD-RSH-CAM single point of a supercell, 7 runs (60 atoms, 1 k-point): from 5.0 min to 49 min (both of those: spin-polarised) on 4 vCPUs (Intel Xeon), summing to 2.1 h.", "Its runs, timed or not, include those on the perfect crystal, and the semilocal search for the defect's structures."]}}